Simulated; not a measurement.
{"formula": "Ta2V4Au3C3", "space_group": "C2/c", "property": "orbital make-up of the electronic states", "method": {"name": "r²SCAN, with Löwdin's projections of the states", "program": "our DFT code", "known_error": "In our tests on 61 crystals, our DFT code and VASP agreed within 0.05 eV on a centre and 1 point on a share nine times in ten, but another choice of orbitals often changes a share by 10 to 60% of itself, and typically moves a centre by 0.1 eV, or by 0.3 for an early metal's d and 0.7 for a metal's p."}, "notes": ["Our DFT code projects the states on free atoms' orbitals, made orthogonal by Löwdin's method, and our own script averages over energy, so counts and shares are approximate.", "A shell's centre is the mean energy of the middle 80% of its filled states, over all its element's atoms, and its marks are the means around their 10% and 90% points. Its count includes its share of the bonds, so a formally empty shell has one too.", "Energies are from the Fermi level, and states are counted down to −12 eV, or −17 for Ta 5d, V 3d and C 2p. A shell may have gaps between its marks, so its centre is a mean and needn't be a level. Weight in a distant band can pull a mark far out, and the centre too.", "Densities of states are of both spins, and are converged to about 5%, except beside narrow peaks and in dips. Those at the Fermi level are averaged over about 0.1 eV, so beside a steep edge they take in its tail.", "The rest of the states lies in shells that aren't named, such as most elements' outer s, or in no orbital, as between the atoms. Most metals' empty p shells aren't projected on, so their neighbours' counts and shares take in part of that weight.", "These states are calculated without spin–orbit coupling, which would split Au 5d and Ta 5d."], "structure": {"cell": {"a": 9.075, "b": 5.247, "c": 13.608, "beta": 102.83}, "sites": [["Ta", "8f", 0.0517, 0.0828, 0.9067], ["V", "8f", 0.109, 0.4159, 0.0775], ["V", "8f", 0.2246, 0.4169, 0.4224], ["Au", "4e", 0, 0.5462, 0.25], ["Au", "8f", 0.1856, 0.1029, 0.2502], ["C", "4c", 0.25, 0.25, 0], ["C", "8f", 0.0837, 0.251, 0.4999]], "relaxed_in": "r²SCAN", "starting_structure": "a calculated one from the Open Quantum Materials Database"}, "values": {"filled_shells": {"Ta 5d": {"electrons_per_atom": 3.9, "centre_eV": -3.53, "lower_mark_eV": null, "upper_mark_eV": -0.6}, "V 3d": {"electrons_per_atom": 3.9, "centre_eV": -2.46, "lower_mark_eV": -6.4, "upper_mark_eV": -0.3}, "Au 5d": {"electrons_per_atom": 9.6, "centre_eV": -4.98, "lower_mark_eV": -6.4, "upper_mark_eV": -3.0}, "C 2p": {"electrons_per_atom": 3.3, "centre_eV": -4.72, "lower_mark_eV": -6.6, "upper_mark_eV": -3.4}}, "states_at_the_fermi_level_per_eV_per_atom": 0.66, "mean_states_per_eV_per_atom_in_ranges_from_the_fermi_level": {"−1.5 to 0 eV": 0.67, "−0.3 to 0 eV": 0.65, "0 to 0.3 eV": 0.6, "0 to 1.5 eV": 0.68}, "shares_at_the_fermi_level_percent": {"V 3d": 61, "Ta 5d": 18, "Au 5d": 7, "C 2p": 3, "the rest": 12}, "states_at_the_fermi_level_per_eV_per_atom_of_its_element": {"Ta 5d": 0.7, "V 3d": 1.21, "Au 5d": 0.19, "C 2p": 0.071}}, "ground_state": {"method": "r²SCAN", "program": "our DFT code", "energy_above_hull_meV_per_atom": 26, "magnetic_order": "none"}, "notes_on_the_results": {"notes": ["Part of Ta 5d lies far down, among the s bands, which pull its lower mark down to −8.4 eV, so that isn't given as a value.", "Within 1.5 eV of the Fermi level the density of states, per eV and atom and averaged over about 0.1 eV, is highest (0.99) at −1.05 eV. It stays above half of that from −1.98 to −0.48 eV, which reaches beyond those 1.5 eV. Within 1.5 eV of the Fermi level it is lowest (0.47) at −0.40 eV."]}, "run_times": {"this_property": ["Our DFT code, r²SCAN single point with density of states (24 atoms, 192 k-points, 1,125-point k-mesh for the density of states): 1.9 min on 16 vCPUs (AMD EPYC)."]}}